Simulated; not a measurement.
{"formula": "La2ScAl", "space_group": "P2_1/m", "property": "electric field gradients and quadrupole couplings", "method": {"name": "r²SCAN", "program": "dft", "known_error": "In our tests on 74 crystals, 83 quadrupole couplings of various elements lay typically 10% from the measured ones, and within 25% four times in five, though small ones can be far off."}, "notes": ["The gradients are for atoms at rest. Vzz is the tensor's principal value of largest size. A coupling is the size of eQVzz/h, for the isotope's tabulated quadrupole moment Q (Stone, IAEA, INDC(NDS)-0833, 2021). A site's number counts its element's sites in the structure's order."], "caution": "Some of these results are doubtful; see the notes after them.", "structure": {"cell": {"a": 6.641, "b": 5.207, "c": 7.01, "beta": 109.92}, "sites": [["La", "2e", 0.1436, 0.25, 0.3907], ["La", "2e", 0.6572, 0.25, 0.7811], ["Sc", "2e", 0.2203, 0.25, 0.8984], ["Al", "2e", 0.6296, 0.25, 0.2694]], "relaxed_in": "r²SCAN", "starting_structure": "a calculated one from the Alexandria database"}, "values": {"sites": {"La1": {"Vzz_1e21_V_per_m2": 9.94, "asymmetry": 0.93, "isotope": "139La", "quadrupole_coupling_size_MHz": 49.5, "highest_NQR_line_MHz": 9.63}, "La2": {"Vzz_1e21_V_per_m2": -11.2, "asymmetry": 0.0, "isotope": "139La", "quadrupole_coupling_size_MHz": 55.6, "highest_NQR_line_MHz": 11.9}, "Sc": {"Vzz_1e21_V_per_m2": -1.46, "asymmetry": 0.09, "isotope": "45Sc", "quadrupole_coupling_size_MHz": 7.77, "highest_NQR_line_MHz": 1.66}, "Al": {"Vzz_1e21_V_per_m2": 0.62, "asymmetry": 0.65, "Vzz_axis": "at 49° to its shortest bond (to Sc)", "isotope": "27Al", "quadrupole_coupling_size_MHz": 2.19, "highest_NQR_line_MHz": 0.614}}}, "ground_state": {"method": "r²SCAN", "program": "dft", "energy_above_hull_meV_per_atom": 44, "magnetic_order": "none"}, "notes_on_the_results": {"notes": ["By Löwdin's projections, Al's p orbital along the axis of Vzz holds 0.81 electrons, and the two across it 0.82 each on average. These counts move charge from anions to cations, so they compare only between sites with like neighbours, and to about 0.03 electron. In our tests an imbalance of under 0.2 electron followed the gradient poorly.", "At La1, La2 and Sc, a coarser mesh of k-points may change the gradient by up to a quarter, or by 0.04 × 10²¹ V/m² where it is small.", "Where the asymmetry is near 1, Vzz's sign and axis say little."]}, "run_times": {"this_property": ["r²SCAN single point with electric field gradients, 2 runs (8 atoms): 14 s (780 k-points) and 26 s (1,760 k-points) on 16 vCPUs (AMD EPYC).", "r²SCAN single point (8 atoms, 392 k-points): 11 s on 16 vCPUs (AMD EPYC).", "Together these used 14 vCPU-minutes."]}}